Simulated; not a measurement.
{"formula": "Fe3Ga", "space_group": "Fm-3m", "property": "the elastic constants, and the bulk, shear and Young's moduli", "method": {"name": "small strains, starting from the crystal as relaxed in vdW-DF2", "program": "VASP 6.6.1", "run_in": "vdW-DF2", "as_run": ["VASP strained the relaxed crystal, in vdW-DF2."], "by_quantity": ["elastic constant C₁₁, elastic constant C₁₂, elastic constant C₁₃, elastic constant C₃₃, elastic constant C₄₄, elastic constant C₆₆: vdW-DF2; from a calculation that gave no moduli"], "in_general": "The cell is strained slightly along each independent direction, its atoms are relaxed, and the elastic constants are read from the stresses, in the ground state's own method and magnetic order. The moduli are Hill's means for a dense polycrystal at 0 K. They say how a perfect crystal gives at first, and nothing of when it yields or breaks. Our DFT code, VASP or ABINIT gives the forces and stresses, and our own scripts fit the constants to them. Outside our DFT code they also relax the atoms, and they correct VASP's stress for its cutoff.", "caveats": ["Fe–Ga crystals of this composition are usually body-centred cubic, and only partly ordered. This is their fully ordered form, in Fm-3m, with the same cubic axes."]}, "notes": ["VASP strained the relaxed crystal, in vdW-DF2."], "values": {"bulk_modulus_in_GPa": null, "shear_modulus_in_GPa": null, "Young's_modulus_in_GPa": null}, "structure": {"cell": {"a": 5.899}, "sites": [["Fe", "4a", 0, 0, 0], ["Fe", "8c", 0.25, 0.25, 0.25], ["Ga", "4b", 0.5, 0.5, 0.5]], "relaxed_in": "vdW-DF2", "starting_structure": "a calculated one from the Materials Project"}, "notes_on_the_results": {"notes": ["Elastic constants in GPa (atoms relaxed under strains of about 2%): C₁₁ = 104, C₁₂ = 133, C₄₄ = 91.1.", "The crystal is mechanically unstable, and has no moduli: a strain in the proportions ε₁ = ε₂ = −0.5, ε₃ = 1 lowers its energy."], "on_the_method": {"caveats": ["The crystal is mechanically unstable, and has no moduli: a strain in the proportions ε₁ = ε₂ = −0.5, ε₃ = 1 lowers its energy."]}}, "run_times": {"this_calculation": ["The learned potential PET-OMat, finite-difference Hessian to precondition DFT's relaxation, 3 runs (4 atoms): 2 to 16 s each on 4 vCPUs (AMD EPYC), summing to 34 s.", "VASP, vdW-DF2 relaxation in a fixed cell for the elastic constants, 3 runs (4 atoms, 18×18×18 k-mesh, spin-polarised): from 2.4 min (1 step) to 24 min (2 steps) on 16 vCPUs (AMD EPYC), summing to 45 min.", "Together these used 12 vCPU-hours."]}}